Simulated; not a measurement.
{"formula": "Cs2MgU2Se6", "space_group": "C2/m", "property": "band gap", "method": {"name": "HSE06, without phonons or spin–orbit coupling", "program": "dft", "known_error": "We have no test on such magnets, and in our tests on four magnetic dioxides of actinides HSE06 missed the measured gap by 0.3 eV on average."}, "notes": ["HSE06 with spin–orbit coupling isn't set up here for magnets.", "Spin–orbit coupling, which is left out, splits a partly filled f shell, and may change this gap markedly.", "The remaining notes are on the crystal's structure and ground state.", "A partly filled 5f shell has several states in r²SCAN, and a calculation can end in one that is up to 0.1 eV per atom above the lowest, with another gap and another ranking of the magnetic orders.", "The ground state's moments on uranium are the spins alone, without the orbital moments that spin–orbit coupling brings. The real moments on uranium, and their order, may be quite different, or they may vanish.", "r²SCAN puts the filled 5f levels of uranium too high and the empty ones too low, which can close a gap, and then makes its magnetic order unreliable.", "The ground state's two gaps alone don't show whether spin–orbit coupling has inverted the bands.", "r²SCAN+rVV10 can give a metal moments that are too large, or that the real one lacks, and can choose the wrong order."], "caution": "Some of these results are doubtful; see the notes after them.", "values": {"band_gap_eV": 2.06, "gap_type": "direct", "valence_top_at": "Γ", "conduction_bottom_at": "Γ", "least_direct_gap_eV": 2.06, "band_gap_with_spin_orbit_eV": null}, "structure": {"cell": {"a": 7.128, "b": 12.305, "c": 8.808, "beta": 105.49}, "sites": [["Cs", "4g", 0, 0.1651, 0], ["Mg", "2c", 0, 0, 0.5], ["U", "4h", 0, 0.3335, 0.5], ["Se", "4i", 0.2712, 0, 0.3199], ["Se", "8j", 0.2266, 0.1661, 0.6825]], "relaxed_in": "r²SCAN+rVV10", "starting_structure": "a calculated one from the Alexandria database"}, "ground_state": {"method": "r²SCAN+rVV10", "program": "dft", "energy_above_hull_meV_per_atom": 18, "band_gap_eV": 0.0, "band_gap_with_spin_orbit_eV": 0.06, "magnetic_order": "ferromagnetic", "kind_of_order_is_decided_in_this_method": false}, "notes_on_the_results": {"notes": ["Both edges belong to the majority spin.", "HSE06's state is the lower of two that were found with the d or f orbitals filled differently, by 57 meV per atom.", "The structure was relaxed as a metal's, since r²SCAN+rVV10 leaves it no gap.", "The remaining notes are on the crystal's structure and ground state.", "The magnetic order is undecided, since the lowest states are too close to rank with confidence."]}, "run_times": {"this_property": ["HSE06 single point with band energies (11 atoms, 45 k-points, bands at 16 k-points, spin-polarised): 30 min on 16 vCPUs (Intel Xeon).", "HSE06 single point with band energies (11 atoms, 45 k-points, bands at 16 k-points, spin-polarised): 26 min on 32 vCPUs (Intel Xeon).", "PBEsol+U single point, 2 runs (11 atoms, 8 k-points, spin-polarised): 40 s to 3.6 min each on 4 vCPUs (Intel Xeon).", "PBEsol+U search for the lowest filling of the orbitals (11 atoms, 8 k-points, spin-polarised, light settings): 3.8 min on 4 vCPUs (Intel Xeon).", "Together these used 23 vCPU-hours."]}}